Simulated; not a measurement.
{"material": "amorphous In₇₆Ga₁₂Sn₁₂ oxide", "family": "amorphous oxide semiconductors", "design": {"base": "In", "second": "Sn", "second_percent": 12, "third": "Ga", "third_percent": 12, "fourth": null, "fourth_percent": 0}, "nominal_atomic_percent": {"Ga": 4.69, "In": 29.69, "O": 60.94, "Sn": 4.69}, "method": "One cell of this glass, which learned potentials quenched from the melt and DFT then relaxed. One cell's values scatter about the glass's. Springs kept the hot anions from pairing. So fast a quench leaves more disorder than a real glass has, and the composition may really crystallise or unmix. VASP then calculated the cells in r²SCAN+rVV10 at one k-point, without spin. A cell counts as relaxed if no force is over 0.15 eV/Å. A learned potential proposes how the ions follow a strain or a field, and directions in which it slides are pinned. That can leave one cell's modulus a fifth too high. The moduli are Voigt's averages, an upper bound. Neighbours are counted within 1.32 times the cation's usual distance to its three nearest anions, and their means are over the cations. The mean bond length averages each kind of bond's median. The formation energy is from the elements' crystals and molecules, whose runs had their own cutoff and k-meshes, with no correction. The electrons' responses are plain r²SCAN's. The spectrum is of independent electrons on a finer mesh, with the empty bands raised by HSE06's shift. Tauc's line is fitted where α is 30,000 to 200,000 per cm, and no gap is given where it ends well below the cells' lowest transitions. The index is at 633 nm, from ε∞ in a finite field, with that spectrum's dispersion.", "check_against_measurements": {"summary": "Against measurements on dense films and bulk glasses of oxides and oxynitrides, this method's mean error, and its root-mean-square error in a change, were: density 1% low and 5% (45 cases); Young's modulus 18% low and 21% (29 cases); index 1% high and 3% (34 cases); dielectric constant κ 3% low and 37% (76 cases); Tauc gap 13% low and 23% (31 cases, and 1 with no value). Over amorphous materials of all sorts, they were 1% high and 2% for 50 bond lengths, and 1% high and 13% for 53 coordination numbers. No formation energy or thermal conductivity was compared.", "properties": {"density": {"bar": "met", "least_change_taken_as_resolved": "12%"}, "Young's modulus": {"bar": "missed, with an error in a change of 21% (23% among films), against a bar of 11% and 64% for predicting no change", "least_change_taken_as_resolved": "26%"}, "refractive index": {"bar": "missed, with an error in a change of 4.1% among films, against a bar of 3.5% and 19% for predicting no change", "least_change_taken_as_resolved": "7%"}, "dielectric constant κ": {"bar": "missed, with an error in a change of 37% (45% among films), against a bar of 15% and 90% for predicting no change", "least_change_taken_as_resolved": "57%"}, "mean bond length": {"bar": "missed, with an error in a change of 2.7% among films, against a bar of 2% and 22% for predicting no change", "least_change_taken_as_resolved": "4%"}, "mean coordination number": {"bar": "missed, with an error in a change of 13% (15% among films), against a bar of 10% and 69% for predicting no change", "least_change_taken_as_resolved": "17%"}}}, "atoms_in_the_cell": {"Ga": 5, "In": 29, "O": 59, "Sn": 4}, "density_g_per_cm3": 6.795, "youngs_modulus_gpa": 110.661, "mean_coordination": 5.553, "mean_bond_length_angstrom": 2.12, "formation_energy_ev_per_atom": -1.824, "bulk_modulus_gpa": 114.398, "shear_modulus_gpa": 41.329, "failures": [], "structure_from_the_learned_potential": {"cubic_cell_side_angstrom": 10.786, "positions_angstrom": {"Ga": [[0.733, 4.293, 3.83], [9.28, 9.114, 2.841], [7.398, 1.109, 1.977], [3.759, 3.763, 8.234], [2.284, 1.438, 2.837]], "In": [[1.379, 3.354, 0.06], [6.409, 4.145, 9.69], [0.679, 8.929, 8.8], [4.697, 1.894, 5.364], [9.001, 6.467, 4.721], [6.87, 4.107, 4.249], [2.737, 6.355, 9.578], [0.357, 6.718, 1.449], [4.02, 4.269, 1.846], [8.46, 3.575, 7.096], [0.958, 6.011, 6.827], [0.679, 3.07, 7.452], [9.217, 5.795, 9.415], [1.238, 7.829, 4.21], [6.01, 6.396, 7.322], [4.562, 1.766, 0.008], [3.103, 0.648, 8.319], [8.631, 9.055, 10.645], [8.131, 1.066, 5.134], [8.657, 9.054, 7.472], [9.349, 1.194, 9.764], [5.271, 8.899, 9.67], [6.623, 8.941, 5.097], [3.432, 8.571, 6.322], [1.43, 9.738, 0.761], [10.136, 1.353, 2.681], [8.96, 4.11, 1.487], [7.041, 6.822, 1.527], [6.427, 0.935, 8.01]], "O": [[4.948, 3.526, 3.845], [5.02, 8.246, 7.647], [2.564, 4.36, 3.475], [7.923, 2.386, 8.727], [5.573, 3.447, 0.668], [10.401, 10.169, 10.317], [6.915, 7.881, 10.346], [1.024, 0.786, 1.6], [1.823, 9.542, 5.355], [4.672, 5.361, 8.742], [5.308, 2.686, 8.655], [0.15, 2.464, 9.447], [4.636, 8.885, 4.568], [2.989, 2.43, 1.416], [5.094, 6.03, 2.165], [2.02, 7.553, 7.902], [10.146, 4.802, 7.818], [10.48, 10.021, 7.268], [0.905, 4.263, 5.647], [5.573, 5.664, 5.414], [2.314, 10.022, 9.543], [2.945, 2.446, 9.458], [9.781, 1.891, 6.329], [0.992, 1.62, 4.165], [9.055, 7.663, 1.377], [7.912, 10.399, 9.127], [6.594, 0.041, 3.915], [9.723, 10.628, 4.288], [7.887, 5.333, 2.853], [0.302, 8.815, 2.562], [1.703, 1.327, 6.944], [3.285, 9.629, 1.859], [5.699, 0.707, 1.466], [7.383, 10.411, 6.49], [8.644, 2.085, 0.82], [8.529, 4.597, 5.342], [6.735, 2.459, 5.933], [10.746, 5.983, 3.42], [5.001, 0.135, 9.499], [1.195, 7.751, 10.641], [9.552, 7.804, 8.948], [2.283, 7.012, 2.56], [10.774, 3.381, 2.37], [10.579, 7.388, 5.753], [10.489, 5.072, 0.229], [4.584, 0.432, 6.836], [8.107, 8.129, 3.838], [8.603, 10.449, 1.749], [2.726, 6.634, 5.475], [3.745, 0.879, 3.797], [7.589, 7.57, 6.416], [3.718, 3.495, 6.363], [5.747, 8.598, 2.05], [8.129, 2.247, 3.319], [7.777, 5.224, 0.102], [4.021, 7.599, 10.613], [2.05, 4.695, 8.252], [7.47, 5.188, 8.185], [2.581, 5.009, 0.411]], "Sn": [[3.754, 4.949, 4.971], [3.963, 7.652, 1.806], [0.476, 0.313, 5.708], [4.915, 10.266, 2.935]]}}, "structure_relaxed_by_dft": {"cubic_cell_side_angstrom": 10.76, "positions_angstrom": {"Ga": [[0.722, 4.262, 3.827], [9.251, 9.098, 2.836], [7.361, 1.137, 1.943], [3.75, 3.753, 8.219], [2.272, 1.457, 2.838]], "In": [[1.356, 3.347, 0.085], [6.419, 4.095, 9.664], [0.695, 8.914, 8.79], [4.694, 1.873, 5.35], [8.966, 6.452, 4.702], [6.846, 4.107, 4.231], [2.744, 6.339, 9.56], [0.366, 6.689, 1.443], [4.022, 4.257, 1.839], [8.449, 3.571, 7.075], [0.946, 6.016, 6.823], [0.694, 3.071, 7.446], [9.188, 5.791, 9.394], [1.227, 7.812, 4.208], [5.99, 6.371, 7.316], [4.533, 1.754, 0.01], [3.114, 0.647, 8.294], [8.616, 9.029, 10.611], [8.107, 1.066, 5.116], [8.664, 9.009, 7.427], [9.33, 1.185, 9.725], [5.27, 8.877, 9.65], [6.588, 8.912, 5.102], [3.423, 8.567, 6.305], [1.426, 9.718, 0.77], [10.096, 1.342, 2.651], [8.937, 4.115, 1.485], [7.016, 6.807, 1.51], [6.421, 0.922, 7.981]], "O": [[4.94, 3.495, 3.828], [5.009, 8.224, 7.623], [2.554, 4.317, 3.458], [7.901, 2.389, 8.715], [5.574, 3.42, 0.669], [10.384, 10.146, 10.3], [6.913, 7.838, 10.294], [1.019, 0.804, 1.582], [1.819, 9.535, 5.333], [4.667, 5.348, 8.735], [5.288, 2.659, 8.625], [0.146, 2.464, 9.426], [4.61, 8.835, 4.536], [2.988, 2.426, 1.408], [5.086, 6.012, 2.186], [2.037, 7.556, 7.879], [10.122, 4.804, 7.801], [10.47, 10.008, 7.258], [0.913, 4.258, 5.646], [5.551, 5.646, 5.399], [2.329, 10.009, 9.538], [2.919, 2.444, 9.436], [9.761, 1.882, 6.327], [0.965, 1.645, 4.156], [9.039, 7.645, 1.375], [7.897, 10.367, 9.097], [6.552, 0.056, 3.931], [9.694, 10.606, 4.278], [7.861, 5.34, 2.849], [0.307, 8.81, 2.561], [1.721, 1.331, 6.919], [3.268, 9.606, 1.86], [5.664, 0.7, 1.46], [7.381, 10.373, 6.474], [8.614, 2.1, 0.794], [8.525, 4.568, 5.308], [6.719, 2.445, 5.947], [10.707, 5.959, 3.416], [5.002, 0.131, 9.478], [1.205, 7.728, 10.616], [9.549, 7.787, 8.921], [2.276, 6.986, 2.573], [10.754, 3.369, 2.335], [10.53, 7.39, 5.748], [10.47, 5.057, 0.218], [4.578, 0.381, 6.8], [8.067, 8.123, 3.832], [8.578, 10.446, 1.742], [2.711, 6.621, 5.465], [3.721, 0.866, 3.798], [7.571, 7.523, 6.4], [3.709, 3.479, 6.346], [5.743, 8.587, 2.026], [8.093, 2.267, 3.303], [7.75, 5.21, 0.105], [4.025, 7.577, 10.601], [2.043, 4.701, 8.24], [7.452, 5.163, 8.16], [2.575, 5.001, 0.422]], "Sn": [[3.729, 4.932, 4.955], [3.952, 7.631, 1.818], [0.474, 0.327, 5.694], [4.896, 10.239, 2.928]]}}, "run_times": ["melt and quench on the learned potential PET-MAD-S 1.6 (with VASP's single points, to correct its pressure), 6 runs (97 to 100 atoms): 3,505 to 4,816 s each on 16 vCPUs (AMD EPYC).", "r²SCAN+rVV10 relaxation in VASP, 6 runs (97 to 100 atoms): 692 to 7,687 s each on 16 vCPUs (AMD EPYC, Intel Xeon).", "r²SCAN response to a field in VASP, 4 runs (97 to 100 atoms): 1,648 to 4,152 s each on 16 vCPUs (AMD EPYC, Intel Xeon).", "r²SCAN+rVV10 force constants in VASP, 4 runs (97 to 100 atoms): 1,669 to 2,087 s each on 16 vCPUs (AMD EPYC, Intel Xeon).", "r²SCAN+rVV10 elastic constants in VASP, 6 runs (97 to 100 atoms): 2,802 to 4,268 s each on 16 vCPUs (AMD EPYC, Intel Xeon).", "HSE06 levels in VASP, 4 runs (97 to 100 atoms): 242 to 394 s each on 16 vCPUs (AMD EPYC, Intel Xeon).", "r²SCAN optical spectrum in VASP, 4 runs (97 to 100 atoms): 1,180 to 2,365 s each on 16 vCPUs (AMD EPYC, Intel Xeon)."]}